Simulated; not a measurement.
{"formula": "HfNbZn2", "space_group": "P4/mmm", "property": "plasma frequency and Fermi velocity", "method": {"name": "r²SCAN", "program": "The DFT code and BoltzTraP2 26.3.1", "known_error": "In our tests on 28 metals, its plasma frequencies missed the measured ones by 13% in the median and were mostly too high, most of all in the magnets Fe and FeSn, at 1.7 and 2.6 times the measured."}, "notes": ["BoltzTraP2 interpolated the bands from 693 irreducible k-points. The sums over the Fermi surface are at 300 K, without spin–orbit coupling. The plasma frequency is Drude's, unscreened. All electrons are taken to have one mean free path λ, which isn't calculated. Correlations that make electrons heavier are left out."], "values": {"plasma_frequency_eV": 4.81, "rms_fermi_velocity_1e5_m_per_s": 5.38, "resistivity_times_mean_free_path_1e-16_ohm_m2": 12.1, "lowest_plasma_frequency_eV": 3.68, "highest_plasma_frequency_eV": 5.29, "resistivity_times_mean_free_path_along_best_axis_1e-16_ohm_m2": 9.8, "resistivity_times_mean_free_path_along_worst_axis_1e-16_ohm_m2": 22.9}, "structure": {"cell": {"a": 4.138, "c": 3.911}, "sites": [["Hf", "1a", 0, 0, 0], ["Nb", "1c", 0.5, 0.5, 0], ["Zn", "2e", 0, 0.5, 0.5]], "relaxed_in": "r²SCAN", "starting_structure": "a calculated one from the Alexandria database"}, "ground_state": {"method": "r²SCAN", "program": "dft", "energy_above_hull_meV_per_atom": 52, "magnetic_order": "none"}, "notes_on_the_results": {"notes": ["The plasma frequency is 5.29 eV in the ab plane and 3.68 along c, with a root mean square of 4.81. On their own k-mesh, these sums have 0.51 states per eV and atom at the Fermi level.", "The resistivity times λ is 9.80 × 10⁻¹⁶ Ω m² in the ab plane and 22.9 along c, with a harmonic mean of 12.1."]}, "run_times": {"this_property": ["r²SCAN single point with band energies, 5 runs (4 atoms, 640 k-points): from 8 s (bands at 115 k-points) to 15 s (bands at 693 k-points) on 4 vCPUs, summing to 59 s.", "BoltzTraP2, band interpolation and Boltzmann transport, 3 runs (4 atoms, 4 bands): from 8 s (693 irreducible k-points) to 9 s (273 irreducible k-points) on 4 vCPUs (AMD EPYC), summing to 26 s.", "Together these used 5.7 vCPU-minutes."]}}